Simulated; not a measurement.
{"formula": "SmFeO3", "space_group": "Pnma", "property": "band gap", "method": {"name": "HSE06, without phonons or spin–orbit coupling", "program": "our DFT code", "known_error": "In our tests on 44 magnetic insulators of 3d metals, HSE06 missed the measured gap, mostly an edge of absorption, by 0.7 eV on average, and was usually too wide."}, "notes": ["Real 4f levels can lie within the gap, and absorb light below it.", "Excitations within a partly filled d shell can absorb light far below this gap.", "Coordinates of k are in the reciprocal axes of the conventional cell.", "The remaining notes are on the crystal's structure and ground state.", "Sm is calculated as trivalent, with its 4f electrons held in the core, so their moment and levels are left out. Its PAW file is pslibrary's, regenerated with an added f projector that was set by agreement with VASP.", "Sm's empty 4f level may really lie below the conduction band, and narrow the gap.", "r²SCAN+U can choose the wrong magnetic order, or give one to a crystal that really has none."], "caution": "The crystal's structure or ground state is in some doubt; see the notes after the results.", "structure": {"cell": {"a": 5.626, "b": 7.716, "c": 5.384}, "sites": [["Sm", "4c", 0.061, 0.25, 0.5157], ["Fe", "4a", 0, 0, 0], ["O", "4c", 0.4697, 0.25, 0.4024], ["O", "8d", 0.2012, 0.5512, 0.3]], "relaxed_in": "r²SCAN+U (U = 2.5 eV on Fe)", "starting_structure": "a measured one from the Crystallography Open Database"}, "values": {"band_gap_eV": 3.63, "gap_type": "direct", "valence_top_at": "zone-boundary point k = (0, 0.5, 0.5)", "conduction_bottom_at": "zone-boundary point k = (0, 0.5, 0.5)", "least_direct_gap_eV": 3.63, "sizes_of_the_largest_moments_within_atomic_spheres_μB": {"Fe": 3.98}}, "measured": ["Measured: optical gap 2.06 eV.", "Measured: ordered moment 3.692 μB (single crystal, for Fe, single-crystal neutron diffraction at 300 K)."], "ground_state": {"method": "r²SCAN+U", "program": "our DFT code", "energy_above_hull_meV_per_atom": 0, "band_gap_eV": 2.67, "magnetic_order_without_4f_moments": "antiferromagnetic"}, "notes_on_the_results": {"notes": ["The remaining notes are on the crystal's structure and ground state.", "Learned potentials relaxed some other structures of this formula and put them higher, and DFT didn't calculate them, so one may still be lower."]}, "run_times": {"this_property": ["Our DFT code, HSE06 single point with band energies (20 atoms, 36 k-points, bands at 8 k-points, spin-polarised): 5.5 min on 16 vCPUs (AMD EPYC)."]}}